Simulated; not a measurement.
{"formula": "LaCo6Sn6", "space_group": "P6/mmm", "property": "relaxed structure and formation energy", "method": {"name": "r²SCAN", "program": "dft", "known_error": "On magnetic metals in our tests, it missed measured formation enthalpies by 0.08 eV per atom and volumes by 2% on average. Its competing phases and elements may have used any of our builds. Put on one zero, their energies agreed within 0.13 meV per atom in nine of ten, but about one magnetic run in fifty ended in another state."}, "notes": ["A learned potential took the relaxation's first steps, and DFT finished it. No distortion of lower symmetry was looked for, except any that an order of spins or orbitals brings, so the crystal may be unstable against one.", "The values with spin–orbit coupling rest on a further run, with no atom moved and the spins started along c. All the others leave it out.", "The hull is built from a list of measured and predicted phases of these elements, in the same method. Most of those were relaxed by a learned potential and then loosely by DFT, which in a few left the potential's cell as it was.", "In our tests the cohesive energies of 22 transition metals missed by 0.4 eV per atom on average, and a compound carries its elements' errors in proportion.", "The states at the Fermi level are averaged over about 0.1 eV.", "A label such as Sn1 counts that element's sites, in the structure's order.", "The formation energy is relative to double hcp La, ferromagnetic fcc Co (lower in r²SCAN than its usual form) and grey Sn.", "Our list of phases has no other structure of this formula, so none was compared.", "r²SCAN puts the magnetic metals Cr, Fe and Co too low in energy beside many of their compounds, so one that has been made can seem unstable, most of all where that element is among its competing phases. In our tests, the formation energies of CoSb, Co₂P, Zr₂Co, HfCo₂, FeGe, FeSi and Cr₃Si lay about 0.1 to 0.2 eV per atom above measured ones, but those of Pt's alloys with Cr or Fe (CrPt₃, FePt, FePt₃ and Fe₃Pt) lay about as far below. r²SCAN puts grey tin, the reference for Sn, about 0.1 eV per atom too far below white tin, the metal (against the real difference in Mehl et al., arXiv:2010.07168). So a metal's formation energy can be about 0.1 eV too high for each Sn atom, as our fit to measured intermetallics also finds, with a wide scatter. That changes its energy above the hull only where elemental Sn is a competing phase.", "r²SCAN can give a metal moments that are too large, or that the real one lacks, and can choose the wrong order."], "caution": "Some of these results are doubtful; see the notes after them.", "values": {"formation_energy_eV_per_atom": -0.002, "energy_above_hull_meV_per_atom": 171, "cohesive_energy_eV_per_atom": 3.99, "band_gap_eV": 0.0, "states_at_fermi_level_per_eV_per_atom": 0.55, "unenhanced_sommerfeld_coefficient_mJ_per_K2_per_mol_of_atoms": 1.3, "density_g_per_cm3": 8.86, "volume_Å3_per_atom": 17.37, "magnetic_order": "antiferromagnetic", "kind_of_order_is_decided_in_this_method": false, "net_moment_μB_per_formula_unit": 0.0, "formation_energy_with_spin_orbit_eV_per_atom": -0.001, "band_gap_with_spin_orbit_eV": 0.0, "states_at_fermi_level_with_spin_orbit_per_eV_per_atom": 0.56, "dimensions_of_bonding": 3, "is_polar": false, "nearest_neighbours_Å": {"Co–Sn": 2.69, "Sn–Sn": 2.78, "La–Sn": 2.98}, "neighbours": {"La": "8 Sn (2 at 2.98 and 6 at 3.15 Å) and 12 Co at 3.49 Å", "Co": "6 Sn (2 at 2.69, 2 at 2.70 and 2 at 2.85 Å), 4 Co at 2.73 Å and 2 La at 3.49 Å", "Sn1": "6 Co at 2.69 Å, 3 La at 3.15 Å and 3 Sn at 3.15 Å", "Sn2": "6 Co at 2.70 Å and 9 Sn (3 at 3.15 and 6 at 3.45 Å)", "Sn3": "7 Sn (1 at 2.78 and 6 at 3.45 Å), 6 Co at 2.85 Å and 1 La at 2.98 Å"}, "lowest_mixture_of_other_formulas": [{"formula": "Co", "share_of_atoms": 0.462}, {"formula": "La2Sn5", "space_group": "Cmmm", "share_of_atoms": 0.269, "formation_energy_eV_per_atom": -0.641, "structure_is_from": "the Materials Project"}, {"formula": "Sn", "share_of_atoms": 0.269}], "energy_above_that_mixture_meV_per_atom": 171}, "structure": {"cell": {"a": 5.46, "c": 8.748}, "sites": [["La", "1a", 0, 0, 0], ["Co", "6i", 0.5, 0, 0.2489], ["Sn", "2c", "1/3", "2/3", 0], ["Sn", "2d", "1/3", "2/3", 0.5], ["Sn", "2e", 0, 0, 0.3409]], "relaxed_in": "r²SCAN", "before_relaxation": {"source": "a guess, made by putting other elements into a known structure and scaling its cell", "space_group": "P6/mmm", "cell": {"a": 5.456, "c": 9.023}, "sites": [["La", "1a", 0, 0, 0], ["Co", "6i", 0.5, 0, 0.2479], ["Sn", "2c", "1/3", "2/3", 0], ["Sn", "2d", "1/3", "2/3", 0.5], ["Sn", "2e", 0, 0, 0.3315]]}}, "notes_on_the_results": {"notes": ["The magnetic order is undecided, since the lowest states are too close to rank with confidence."]}, "run_times": {"relaxation_and_ground_state": ["The learned potential PET-OMat, first guess at the structure, which DFT may not use (13 atoms): 6 s on 4 vCPUs (Intel Xeon).", "r²SCAN single point, 5 runs (13 atoms): from 9 s (196 k-points, light settings) to 29 s (196 k-points, spin-polarised, light settings) on 4 vCPUs (Intel Xeon), summing to 85 s.", "r²SCAN single point, 15 runs (spin-polarised): from 13 s (26 atoms, 98 k-points, light settings) to 89 s (13 atoms, 480 k-points) on 16 vCPUs, summing to 9.6 min.", "r²SCAN relaxation, 4 runs (13 atoms, spin-polarised): from 31 s (486 k-points, 5 steps) to 1.8 min (245 k-points, 7 steps) on 16 vCPUs, summing to 3.5 min.", "r²SCAN single point with band energies (13 atoms, 486 k-points, bands at 95 k-points, spin-polarised): 50 s on 16 vCPUs (Intel Xeon).", "r²SCAN single point with density of states (13 atoms, 108 k-points, 864-point k-mesh for the density of states, spin-polarised): 35 s on 16 vCPUs (Intel Xeon).", "r²SCAN+SOC single point with density of states (13 atoms, 108 k-points, 864-point k-mesh for the density of states): 61 s on 16 vCPUs (Intel Xeon).", "Together these used 4.2 vCPU-hours."]}}